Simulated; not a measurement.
{"formula": "TaMnRu2", "space_group": "P4/mmm", "property": "plasma frequency and Fermi velocity", "method": {"name": "r²SCAN", "program": "The DFT code and BoltzTraP2 26.3.1", "known_error": "In our tests on 28 metals, its plasma frequencies missed the measured ones by 13% in the median and were mostly too high, most of all in the magnets Fe and FeSn, at 1.7 and 2.6 times the measured."}, "notes": ["BoltzTraP2 interpolated the bands from 1024 irreducible k-points. The sums over the Fermi surface are at 300 K, without spin–orbit coupling, averaged over magnetic domains. The plasma frequency is Drude's, unscreened. All electrons are taken to have one mean free path λ, which isn't calculated. Correlations that make electrons heavier are left out.", "These are the figures of the magnetic order that is given, and can change much with that order.", "The remaining notes are on the crystal's structure and ground state.", "A non-collinear magnetic order, of which none was calculated, may be lower.", "r²SCAN can give a metal moments that are too large, or that the real one lacks, and can choose the wrong order."], "values": {"plasma_frequency_eV": 3.19, "rms_fermi_velocity_1e5_m_per_s": 3.65, "resistivity_times_mean_free_path_1e-16_ohm_m2": 20.1, "lowest_plasma_frequency_eV": 3.13, "highest_plasma_frequency_eV": 3.3, "resistivity_times_mean_free_path_along_best_axis_1e-16_ohm_m2": 19.6, "resistivity_times_mean_free_path_along_worst_axis_1e-16_ohm_m2": 21.1}, "structure": {"cell": {"a": 3.129, "c": 6.062}, "sites": [["Ta", "1a", 0, 0, 0], ["Mn", "1b", 0, 0, 0.5], ["Ru", "2h", 0.5, 0.5, 0.251]], "relaxed_in": "r²SCAN", "starting_structure": "a calculated one from the Open Quantum Materials Database"}, "ground_state": {"method": "r²SCAN", "program": "dft", "energy_above_hull_meV_per_atom": 15, "magnetic_order": "antiferromagnetic"}, "notes_on_the_results": {"notes": ["The plasma frequency is 3.13 eV in the ab plane and 3.30 along c, with a root mean square of 3.19. On their own k-mesh, these sums have 0.43 states per eV and atom at the Fermi level.", "The resistivity times λ is 19.6 × 10⁻¹⁶ Ω m² in the ab plane and 21.1 along c, with a harmonic mean of 20.1.", "The remaining notes are on the crystal's structure and ground state.", "The crystal lies 15 meV per atom above another structure of this formula, one from the Materials Project in space group Fm-3m."]}, "run_times": {"this_property": ["r²SCAN single point with band energies, 9 runs (16 atoms, 384 k-points, spin-polarised): from 29 s (bands at 65 k-points) to 1.9 min (bands at 320 k-points) on 16 vCPUs, summing to 10 min.", "BoltzTraP2, band interpolation and Boltzmann transport, 4 runs (16 atoms): from 4 s (14 bands, 65 irreducible k-points) to 15 s (16 bands, 1,024 irreducible k-points) on 4 vCPUs (AMD EPYC), summing to 31 s.", "Together these used 2.8 vCPU-hours."]}}